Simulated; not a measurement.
{"formula": "Fe3Al2Si", "space_group": "P6_3/mmc", "property": "electric field gradients and quadrupole couplings", "method": {"name": "r²SCAN", "program": "dft", "known_error": "In our tests on 74 crystals, none a known magnet or with a U, 83 quadrupole couplings lay typically 10% from the measured ones, but small ones can be far off, and in four salts with nearly degenerate d orbitals Fe's Mössbauer splittings were mostly 1.6 to 3 times too large."}, "notes": ["The gradients are for atoms at rest. Vzz is the tensor's principal value of largest size. A coupling is the size of eQVzz/h, for the isotope's tabulated quadrupole moment Q (Stone, IAEA, INDC(NDS)-0833, 2021).", "The gradients are those of the magnetic state, whose order, uneven filling of the orbitals or slight distortion can give a site a gradient or an asymmetry that the structure's symmetry forbids. Where it makes a site's atoms differ, the largest is given. An NQR line leaves out the hyperfine field of that order, which would split it.", "The remaining notes are on the crystal's structure and ground state.", "r²SCAN can give a metal moments that are too large, or that the real one lacks, and can choose the wrong order."], "caution": "Some of these results are doubtful; see the notes after them.", "values": {"sites": {"Fe": {"Vzz_1e21_V_per_m2": -6.92, "asymmetry": 0.04}, "Al": {"Vzz_1e21_V_per_m2": -1.66, "asymmetry": 0.0, "Vzz_axis": "along c (towards a neighbouring Al)", "isotope": "27Al", "quadrupole_coupling_size_MHz": 5.88, "highest_NQR_line_MHz": 1.76}, "Si": {"Vzz_1e21_V_per_m2": -6.26, "asymmetry": 0.0}}}, "structure": {"cell": {"a": 4.834, "c": 7.405}, "sites": [["Fe", "6h", 0.1704, 0.3408, 0.25], ["Al", "4f", "1/3", "2/3", 0.5635], ["Si", "2a", 0, 0, 0]], "relaxed_in": "r²SCAN", "starting_structure": "a calculated one from the Alexandria database"}, "ground_state": {"method": "r²SCAN", "program": "dft", "energy_above_hull_meV_per_atom": 0, "magnetic_order": "antiferromagnetic"}, "notes_on_the_results": {"notes": ["By Löwdin's projections, Al's p orbital along the axis of Vzz holds 0.90 electrons, and the two across it 0.77 each on average. These counts move charge from anions to cations, so they compare only between sites with like neighbours, and to about 0.03 electron. In our tests an imbalance of under 0.2 electron followed the gradient poorly.", "At Fe and Si, a coarser mesh of k-points may change the gradient by up to a quarter, or by 0.04 × 10²¹ V/m² where it is small."]}, "run_times": {"this_property": ["r²SCAN single point with electric field gradients, 2 runs (12 atoms, spin-polarised): 21 s (700 k-points) and 38 s (1,521 k-points) on 16 vCPUs (AMD EPYC).", "r²SCAN single point (12 atoms, 700 k-points, spin-polarised): 25 s on 16 vCPUs (AMD EPYC).", "Together these used 22 vCPU-minutes."]}}